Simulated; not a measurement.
{"formula": "U2N3", "space_group": "P-3m1", "property": "Bader charges", "method": {"name": "r²SCAN, with Bader's analysis of the density", "program": "our DFT code", "known_error": "In our tests on over 100 crystals, our DFT code's and VASP's mean charges of an element differed by 0.01 e in the median, and by about 0.3 e at most, in perchlorates, where our DFT code's match a calculation with all the electrons."}, "notes": ["Sites are numbered by element in the order of the structure's list, and are given only where an element's atoms differ by 0.05 e or more.", "A Bader charge is not an oxidation state: in a salt it's usually smaller, and in an alloy it also counts how the atoms share the space.", "Our own script averages the atoms' charges, and gives any maximum of the density on a bond between two like atoms of a non-metal or metalloid to those atoms.", "Electrons between the atoms, as in an electride, count as an atom's unless the density has a maximum there.", "The values leave out spin–orbit coupling.", "The remaining notes are on the crystal's structure and ground state.", "A real form can lie above another if it is made at high pressure or temperature. DFT can also misrank two forms, as r²SCAN puts rutile above anatase, and hcp Co above bcc.", "A partly filled 5f shell has several states in r²SCAN, and a calculation can end in one that is up to 0.1 eV per atom above the lowest, with another gap and another ranking of the magnetic orders. In our tests, r²SCAN's volumes for metals with moments on uranium ran from 4% too small to 7% too large. In our tests against measurement, r²SCAN bound U₂N₃ too strongly, by 0.12 to 0.15 eV per atom, though it had UN's formation energy right.", "DFT can miss strong correlation in the 5f bands of uranium, so the real states at the Fermi level may be quite different.", "r²SCAN can give a metal moments that are too large, or that the real one lacks, and can choose the wrong order."], "caution": "The crystal's structure or ground state is in some doubt; see the notes after the results.", "structure": {"cell": {"a": 3.713, "c": 5.747}, "sites": [["U", "2d", "1/3", "2/3", 0.2415], ["N", "1a", 0, 0, 0], ["N", "2d", "1/3", "2/3", 0.6478]], "relaxed_in": "r²SCAN", "starting_structure": "a calculated one from the Materials Project"}, "values": {"mean_charges_e": {"U": 2.29, "N": -1.52}, "charges_of_unlike_sites_e": {"N1": -1.59, "N2": -1.49}, "mean_basin_volumes_Å3": {"U": 16.2, "N": 12.0}}, "ground_state": {"method": "r²SCAN", "program": "our DFT code", "energy_above_hull_meV_per_atom": 27, "magnetic_order": "ferromagnetic"}, "notes_on_the_results": {"notes": ["The remaining notes are on the crystal's structure and ground state.", "The crystal lies 27 meV per atom above another structure of this formula, a measured one (COD 4124681) in space group Ia-3.", "The ground state's moments on uranium are the spins alone, without the orbital moments that spin–orbit coupling brings. The real moments on uranium, and their order, may be quite different, and in many such metals they vanish."]}, "run_times": {"this_property": ["Our DFT code, r²SCAN single point with Bader charges (5 atoms, 1,521 k-points, spin-polarised): 44 s on 4 vCPUs (AMD EPYC)."]}}